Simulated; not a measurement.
{"formula": "AgInSe2", "space_group": "I-42d", "property": "Seebeck coefficient against doping and temperature", "of": {"carriers": "electrons"}, "method": {"name": "Boltzmann equation at a constant relaxation time, on r²SCAN's bands with spin–orbit coupling and without rVV10", "program": "The DFT code and BoltzTraP2 26.3.1", "known_error": "In our tests on 18 doped crystals with gaps under 1 eV in r²SCAN, it missed 76 measured coefficients by 24 μV/K in the median, and nine in ten by under 100."}, "notes": ["BoltzTraP2 interpolated the bands from 124 k-points that symmetry leaves distinct, and misses further points near the edges by about 1 meV.", "The undoped values hang on the gap, and the coefficient above all on the assumption that electrons and holes have the same relaxation time. At 300 K they hold only for a perfect crystal, since a real one's defects can outnumber so few carriers.", "Each mass is that of one parabolic band with as many electrons and the same conductivity or Seebeck coefficient. Those are of the electrons alone, and count the undoped crystal's own among them.", "The values without an axis are for grains of all orientations side by side.", "While one sign of carrier conducts, the coefficient depends on how the relaxation time changes with energy, and not on its length. The second set of values has scattering in proportion to the density of states, which in doped crystals missed measurements by more, nearly always falling short, and sometimes had the wrong sign.", "The highest power factor is sought among the dopings of 10¹⁷ to 10²¹ per cm³ that give the coefficient the carriers' own sign, and leave the Fermi level within 0.5 eV of the gap.", "Doping only moves the Fermi level in the static crystal's bands, which is crude at 10²¹ per cm³. Phonon drag and polarons are left out, and whether the crystal can be so doped or so heated isn't calculated.", "The remaining notes are on the crystal's structure and ground state.", "r²SCAN+rVV10 puts Cu's and Ag's filled d levels too high, so such a compound's gap is typically 0.6 to 1.1 eV too narrow, and can close."], "caution": "Some of these results are doubtful; see the notes after them.", "structure": {"cell": {"a": 6.124, "c": 11.774}, "sites": [["Ag", "4a", 0, 0, 0], ["In", "4b", 0, 0, 0.5], ["Se", "8d", 0.2556, 0.25, 0.125]], "relaxed_in": "r²SCAN+rVV10", "starting_structure": "a measured one from the Crystallography Open Database"}, "values": {"net_doping_per_cm3": [1e+18, 1e+19, 1e+20, 1e+21], "seebeck_coefficient_microvolt_per_K": {"300 K": [-164, -55, null, null], "600 K": [-246, -107, null, null], "900 K": [-191, -149, null, null]}, "seebeck_coefficient_with_scattering_by_density_of_states_microvolt_per_K": {"300 K": [-108, -16, null, null], "600 K": [-182, -43, null, null], "900 K": [-170, -74, null, null]}, "seebeck_coefficient_by_axis_microvolt_per_K": {"a": {"300 K": [-165, -56, null, null], "600 K": [-248, -108, null, null], "900 K": [-193, -151, null, null]}, "c": {"300 K": [-162, -53, null, null], "600 K": [-243, -104, null, null], "900 K": [-188, -146, null, null]}}, "conductivity_over_relaxation_time_1e18_per_ohm_m_s": {"300 K": [0.34, 2.5, null, null], "600 K": [0.31, 2.3, null, null], "900 K": [0.62, 2.2, null, null]}, "conductivity_over_relaxation_time_by_axis_1e18_per_ohm_m_s": {"a": {"300 K": [0.32, 2.4, null, null], "600 K": [0.29, 2.2, null, null], "900 K": [0.6, 2.1, null, null]}, "c": {"300 K": [0.39, 2.7, null, null], "600 K": [0.34, 2.5, null, null], "900 K": [0.68, 2.3, null, null]}}, "undoped_seebeck_coefficient_microvolt_per_K": {"300 K": -467, "600 K": -253, "900 K": -175}, "undoped_seebeck_coefficient_with_scattering_by_density_of_states_microvolt_per_K": {"300 K": -613, "600 K": -295, "900 K": -188}, "undoped_seebeck_coefficient_by_axis_microvolt_per_K": {"a": {"300 K": -516, "600 K": -258, "900 K": -176}, "c": {"300 K": -395, "600 K": -244, "900 K": -172}}, "undoped_conductivity_over_relaxation_time_1e18_per_ohm_m_s": {"300 K": 0.00075, "600 K": 0.084, "900 K": 0.52}, "undoped_conductivity_over_relaxation_time_by_axis_1e18_per_ohm_m_s": {"a": {"300 K": 0.00068, "600 K": 0.079, "900 K": 0.49}, "c": {"300 K": 0.00091, "600 K": 0.094, "900 K": 0.56}}, "undoped_carriers_of_each_sign_per_cm3": {"300 K": 1800000000000000.0, "600 K": 2.5e+17, "900 K": 1.9e+18}, "fermi_level_above_the_conduction_band_bottom_eV": {"300 K": [0.04, 0.19, null, null], "600 K": [-0.01, 0.17, null, null], "900 K": [-0.01, 0.14, null, null]}, "conductivity_mass_in_electron_masses": {"300 K": [0.082, 0.11, null, null], "600 K": [0.097, 0.12, null, null], "900 K": [0.12, 0.13, null, null]}, "seebeck_mass_in_electron_masses": {"300 K": [0.07, 0.086, null, null], "600 K": [0.077, 0.091, null, null], "900 K": [0.088, 0.097, null, null]}, "highest_power_factor_over_relaxation_time_1e10_W_per_m_K2_s": {"300 K": 0.95, "600 K": 2.7, "900 K": 5.0}, "doping_at_that_power_factor_per_cm3": {"300 K": 2e+18, "600 K": 7e+18, "900 K": 2e+19}, "seebeck_coefficient_at_that_power_factor_microvolt_per_K": {"300 K": -134, "600 K": -128, "900 K": -114}, "gap_of_these_bands_eV": 0.37}, "ground_state": {"method": "r²SCAN+rVV10", "program": "dft", "energy_above_hull_meV_per_atom": 0, "magnetic_order": "none"}, "notes_on_the_results": {"notes": ["The undoped crystal's own electrons and holes change the coefficient by 10 μV/K or more up to 10¹⁸ per cm³ at 600 K and up to 10¹⁸ at 900 K, and the second set's often at heavier doping and lower temperature too. Those values hang on the gap, and on giving electrons and holes the same relaxation time. r²SCAN usually makes a gap too narrow. HSE06 gives these bands a gap of 0.90 eV.", "The bands have a gap of 0.37 eV, against a gap of 0.41 eV without spin–orbit coupling.", "Within 0.3 eV of their bottom, the conduction bands have minima at Γ (one valley).", "A null Seebeck coefficient at one doping is where the Fermi level would lie over 0.5 eV beyond the gap, which wasn't calculated."]}, "run_times": {"this_property": ["r²SCAN single point, 2 runs (8 atoms): 12 s (75 k-points) and 18 s (200 k-points) on 4 vCPUs (AMD EPYC).", "r²SCAN single point with band energies, 2 runs (8 atoms, 5×5×5 k-mesh): 8 s (bands at 3 k-points) and 47 s (bands at 70 k-points) on 4 vCPUs (AMD EPYC).", "r²SCAN+SOC single point with band energies, 4 runs (8 atoms, 5×5×5 k-mesh): from 21 s (bands at 16 k-points) to 39 s (bands at 67 k-points) on 16 vCPUs (AMD EPYC), summing to 1.9 min.", "BoltzTraP2, band interpolation and Boltzmann transport (8 atoms, 10 bands, 124 irreducible k-points): 8 s on 4 vCPUs (AMD EPYC).", "BoltzTraP2, band interpolation and search for valleys (8 atoms, 10 bands, 124 irreducible k-points): 8 s on 4 vCPUs (AMD EPYC).", "Together these used 38 vCPU-minutes."]}}